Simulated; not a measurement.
{"material": "K(110) on SrF₂(110) (fluorite structure)", "family": "metal films on oxides and halides", "design": {"metal": "K(110)", "substrate": "SrF2(110)"}, "interface": "K(110) on SrF₂(110) (fluorite structure)", "metal_structure": "bcc", "model": "A clean film on a clean face, at 0 K. It is strained to a common cell with at least six of its atoms to a layer, and never to a smaller one or a multiple of that, even where the two lattices match, so it usually meets the face at many different sites. The work of adhesion is the work to part them, or twice the metal's surface energy if that is less. The contact angle follows from it by the Young–Dupré equation.", "method": "r²SCAN+rVV10 with PAW at 450 eV, in the DFT code. The learned potential PET-MAD searched for the face's reconstruction and the film's placing, and DFT relaxed the lowest that it found, with the ceramic's lower half held and the film's outer layers rigid. There is no dipole correction. Each material's crystal and surface energy, and an insulator's band edges, were calculated once beforehand, and aren't among this design's timed runs.", "check_against_measurements": {"summary": "The work of adhesion was compared with published wetting, mostly read at second hand (Harding 1970, Ogino 1973, Li 1992, Gladkikh 2015, and others). Nearly all is of liquid drops, whose works were divided by 0.78, the median ratio of the liquids' measured tensions to the calculated surface energies. On 46 pairs, changes were 0.73 J/m² off, against 0.84 for predicting none, but changes of substrate alone were no better than predicting none, and Fe, Co and Ni on silica came out about 1 J/m² too low. So the least change is supported only for a change of metal. A single contact angle, fitted to all pairs, does better, at 0.60. Pairs that reacted in the laboratory were left out, though some are allowed here, such as Ti on MgO. The angle was not scored, and the height and the barrier are unchecked. Three pairs that were found later, on Y₂O₃ and BaTiO₃, were missed by 0.4 to 0.6 J/m², and leave those figures nearly as they are. Only 16 of the listed crystals were compared, so the rest are unchecked, as are films of Sb, Bi and compounds.", "properties": {"work of adhesion": {"bar": "missed, with an error in a change of 0.73 J/m² where at most 0.45 was allowed, and 73% of signs right where 80% were needed", "least_change_taken_as_resolved": "0.8 J/m²"}}, "failed": {"a work of adhesion's change between two substrates": "an error in a change of 0.68 J/m², against a bar of 0.45 and 0.60 for predicting no change"}}, "caution": "Some of these results are doubtful; see the notes after them.", "work_of_adhesion_J_per_m2": 0.26, "work_to_part_J_per_m2": 0.36, "work_to_part_before_sides_relax_J_per_m2": 0.51, "work_to_part_by_PET_MAD_J_per_m2": 0.39, "given_back_as_sides_relax_J_per_m2": {"film": 0.12, "ceramic": 0.02}, "contact_angle_degrees": 0, "metal_surface_energy_J_per_m2": 0.13, "ceramic_surface_energy_mean_of_both_faces_J_per_m2": 0.75, "first_layer_above_highest_ceramic_atom_angstrom": 2.47, "first_layer_to_nearest_ceramic_atom": {"K–F": {"least_angstrom": 2.57, "mean_angstrom": 2.87, "film_atoms": 7, "film_atoms_near_the_least": 6, "near_means_within_angstrom": 0.35}, "K–Sr": {"least_angstrom": 3.86, "mean_angstrom": 4.14, "film_atoms": 7, "film_atoms_near_the_least": 5, "near_means_within_angstrom": 0.35}}, "in_the_top_angstrom_of_a_cell_of_the_bare_face": "2 F and 1 Sr", "area_angstrom2": 140.9, "film_principal_strains": [0.046, -0.0316], "angle_as_laid_between_film_shortest_in_plane_bond_and_face_shortest_repeat_degrees": 43.3, "k_mesh": [3, 2, 1], "electron_barrier_with_HSE06_edges_eV": 1.64, "ceramic_HSE06_gap_on_its_mesh_eV": 9.11, "barrier_range_over_the_middle_atoms_eV": 0.21, "barrier_definition": "The bulk's HSE06 conduction edge, lined up on the electrostatic potential at the slab's middle atoms, less the slab's r²SCAN+rVV10 Fermi level. The range is the span of those atoms' line-ups. That span is between single sites of a thin, relaxed slab, and isn't the mean's error. In 173 test designs the innermost atoms alone moved the mean by at most about 0.25 eV.", "bulk_HSE06_and_r2SCAN_edges_seconds_on_16_CPUs": 8, "structure_relaxed_by_PET_MAD": {"cell_angstrom": [[0.0, 11.527, 0.0], [-12.226, -5.763, 0.0], [0.0, 0.0, 33.054]], "elements": ["F", "F", "F", "F", "F", "F", "Sr", "Sr", "Sr", "Sr", "Sr", "Sr", "F", "F", "F", "F", "F", "F", "F", "F", "F", "F", "F", "F", "Sr", "Sr", "Sr", "Sr", "Sr", "Sr", "F", "F", "F", "F", "F", "F", "F", "F", "F", "F", "F", "F", "Sr", "Sr", "Sr", "Sr", "Sr", "Sr", "F", "F", "F", "F", "F", "F", "F", "F", "F", "F", "F", "F", "Sr", "Sr", "Sr", "Sr", "Sr", "Sr", "F", "F", "F", "F", "F", "F", "F", "F", "F", "F", "F", "F", "Sr", "Sr", "Sr", "Sr", "Sr", "Sr", "F", "F", "F", "F", "F", "F", "K", "K", "K", "K", "K", "K", "K", "K", "K", "K", "K", "K", "K", "K", "K", "K", "K", "K", "K", "K", "K", "K", "K", "K", "K", "K", "K", "K"], "positions_angstrom": [[-6.113, 4.409, 5.5], [-6.113, -1.354, 5.5], [-2.037, 4.409, 5.5], [-2.037, 10.173, 5.5], [-10.188, -1.354, 5.5], [-10.188, 4.409, 5.5], [-8.151, 0.003, 5.627], [-8.151, 5.767, 5.627], [-4.076, 0.003, 5.627], [-4.076, 5.767, 5.627], [-0.001, 0.003, 5.627], [-0.001, 5.767, 5.627], [-6.112, 1.361, 5.502], [-6.112, 7.124, 5.502], [-2.037, 1.361, 5.502], [-2.037, 7.124, 5.502], [-10.187, -4.403, 5.502], [-10.187, 1.361, 5.502], [-8.151, 1.444, 7.546], [-8.151, 7.207, 7.546], [-4.076, 1.444, 7.546], [-4.076, 7.207, 7.546], [-0.001, 1.444, 7.546], [-0.001, 7.207, 7.546], [-6.116, 2.885, 7.472], [-6.116, -2.878, 7.472], [-2.04, 2.885, 7.472], [-2.04, 8.648, 7.472], [-10.191, -2.878, 7.472], [-10.191, 2.885, 7.472], [-8.151, 4.322, 7.543], [-8.151, -1.442, 7.543], [-4.076, 4.322, 7.543], [-4.076, -1.442, 7.543], [-0.001, 4.322, 7.543], [-0.001, 10.085, 7.543], [-6.113, 4.322, 9.581], [-6.113, -1.441, 9.581], [-2.038, 4.322, 9.581], [-2.038, 10.086, 9.581], [-10.188, -1.441, 9.581], [-10.188, 4.322, 9.581], [-8.151, 0.0, 9.581], [-8.151, 5.763, 9.581], [-4.075, 0.0, 9.581], [-4.075, 5.763, 9.581], [0.0, 0.0, 9.581], [0.0, 5.763, 9.581], [-6.113, 1.441, 9.581], [-6.113, 7.204, 9.581], [-2.038, 1.441, 9.581], [-2.038, 7.204, 9.581], [-10.188, -4.322, 9.581], [-10.188, 1.441, 9.581], [-8.146, 1.456, 11.65], [-8.151, 7.21, 11.654], [-4.06, 1.45, 11.656], [-4.068, 7.22, 11.657], [-12.222, -4.324, 11.666], [-12.221, 1.456, 11.659], [-6.1, 2.885, 11.582], [-6.116, -2.892, 11.623], [-2.022, 2.889, 11.59], [-2.035, 8.647, 11.587], [-10.189, -2.882, 11.583], [-10.185, 2.886, 11.592], [-8.145, 4.309, 11.653], [-8.134, -1.446, 11.671], [-4.068, 4.323, 11.664], [-4.085, -1.452, 11.67], [-12.218, -1.433, 11.668], [-12.224, 4.314, 11.662], [-6.091, 4.351, 13.774], [-6.109, -1.343, 13.912], [-2.011, 4.37, 13.753], [-2.03, 10.109, 13.788], [-10.177, -1.395, 13.742], [-10.186, 4.338, 13.795], [-8.15, 0.028, 13.541], [-8.142, 5.747, 13.542], [-4.044, 0.003, 13.544], [-4.063, 5.785, 13.553], [0.011, 11.505, 13.567], [0.017, 5.796, 13.566], [-6.091, 1.411, 13.749], [-6.12, 7.131, 13.778], [-2.011, 1.415, 13.77], [-2.029, 7.183, 13.794], [-10.187, -4.373, 13.737], [-10.18, 1.43, 13.804], [-2.212, 8.634, 15.959], [-5.87, 14.372, 15.857], [-6.169, 10.437, 16.703], [-9.962, 8.616, 15.804], [-6.276, 6.552, 17.056], [-10.086, 14.431, 16.014], [-1.791, 14.476, 15.868], [-0.307, 8.674, 20.189], [-2.646, 12.255, 19.515], [-5.661, 9.077, 20.603], [-9.627, 6.233, 19.861], [-3.183, 16.744, 19.676], [-7.22, 13.908, 20.009], [-10.522, 10.643, 19.538], [-2.859, 9.515, 23.805], [-4.605, 13.632, 23.805], [-8.098, 10.339, 23.805], [-11.592, 7.045, 23.805], [-6.352, 6.222, 23.805], [-9.845, 14.455, 23.805], [-1.112, 16.925, 23.805], [-0.239, 9.104, 27.554], [-1.985, 13.22, 27.554], [-5.478, 9.927, 27.554], [-8.972, 6.634, 27.554], [-3.732, 17.337, 27.554], [-7.225, 14.044, 27.554], [-10.718, 10.75, 27.554]]}, "structure_relaxed_by_DFT": {"cell_angstrom": [[0.0, 11.527, 0.0], [-12.226, -5.763, 0.0], [0.0, 0.0, 33.054]], "elements": ["F", "F", "F", "F", "F", "F", "Sr", "Sr", "Sr", "Sr", "Sr", "Sr", "F", "F", "F", "F", "F", "F", "F", "F", "F", "F", "F", "F", "Sr", "Sr", "Sr", "Sr", "Sr", "Sr", "F", "F", "F", "F", "F", "F", "F", "F", "F", "F", "F", "F", "Sr", "Sr", "Sr", "Sr", "Sr", "Sr", "F", "F", "F", "F", "F", "F", "F", "F", "F", "F", "F", "F", "Sr", "Sr", "Sr", "Sr", "Sr", "Sr", "F", "F", "F", "F", "F", "F", "F", "F", "F", "F", "F", "F", "Sr", "Sr", "Sr", "Sr", "Sr", "Sr", "F", "F", "F", "F", "F", "F", "K", "K", "K", "K", "K", "K", "K", "K", "K", "K", "K", "K", "K", "K", "K", "K", "K", "K", "K", "K", "K", "K", "K", "K", "K", "K", "K", "K"], "positions_angstrom": [[-6.113, 4.409, 5.5], [-6.113, -1.354, 5.5], [-2.037, 4.409, 5.5], [-2.037, 10.173, 5.5], [-10.188, -1.354, 5.5], [-10.188, 4.409, 5.5], [-8.151, 0.003, 5.627], [-8.151, 5.767, 5.627], [-4.076, 0.003, 5.627], [-4.076, 5.767, 5.627], [-0.001, 0.003, 5.627], [-0.001, 5.767, 5.627], [-6.112, 1.361, 5.502], [-6.112, 7.124, 5.502], [-2.037, 1.361, 5.502], [-2.037, 7.124, 5.502], [-10.187, -4.403, 5.502], [-10.187, 1.361, 5.502], [-8.151, 1.444, 7.546], [-8.151, 7.207, 7.546], [-4.076, 1.444, 7.546], [-4.076, 7.207, 7.546], [-0.001, 1.444, 7.546], [-0.001, 7.207, 7.546], [-6.116, 2.885, 7.472], [-6.116, -2.878, 7.472], [-2.04, 2.885, 7.472], [-2.04, 8.648, 7.472], [-10.191, -2.878, 7.472], [-10.191, 2.885, 7.472], [-8.151, 4.322, 7.543], [-8.151, -1.442, 7.543], [-4.076, 4.322, 7.543], [-4.076, -1.442, 7.543], [-0.001, 4.322, 7.543], [-0.001, 10.085, 7.543], [-6.113, 4.322, 9.581], [-6.113, -1.441, 9.581], [-2.038, 4.322, 9.581], [-2.038, 10.086, 9.581], [-10.188, -1.441, 9.581], [-10.188, 4.322, 9.581], [-8.151, 0.0, 9.581], [-8.151, 5.763, 9.581], [-4.075, 0.0, 9.581], [-4.075, 5.763, 9.581], [0.0, 0.0, 9.581], [0.0, 5.763, 9.581], [-6.113, 1.441, 9.581], [-6.113, 7.204, 9.581], [-2.038, 1.441, 9.581], [-2.038, 7.204, 9.581], [-10.188, -4.322, 9.581], [-10.188, 1.441, 9.581], [-8.159, 1.451, 11.609], [-8.169, 7.209, 11.61], [-4.063, 1.449, 11.611], [-4.055, 7.212, 11.612], [-12.229, -4.33, 11.627], [-12.224, 1.44, 11.626], [-6.109, 2.89, 11.625], [-6.115, -2.88, 11.665], [-2.031, 2.892, 11.632], [-2.035, 8.641, 11.636], [-10.193, -2.887, 11.626], [-10.191, 2.892, 11.64], [-8.151, 4.325, 11.624], [-8.15, -1.438, 11.619], [-4.073, 4.33, 11.626], [-4.075, -1.439, 11.622], [-12.223, -1.431, 11.626], [-12.227, 4.327, 11.626], [-6.104, 4.314, 13.677], [-6.114, -1.365, 13.74], [-2.028, 4.366, 13.662], [-2.035, 10.106, 13.68], [-10.192, -1.412, 13.659], [-10.192, 4.343, 13.688], [-8.176, 0.014, 13.54], [-8.133, 5.768, 13.576], [-4.044, 0.005, 13.545], [-4.093, 5.784, 13.582], [0.004, 11.513, 13.588], [0.001, 5.776, 13.585], [-6.107, 1.388, 13.625], [-6.116, 7.1, 13.553], [-2.019, 1.42, 13.666], [-2.033, 7.181, 13.684], [-10.194, -4.366, 13.652], [-10.196, 1.423, 13.676], [-2.18, 8.602, 15.906], [-6.021, 14.304, 15.782], [-6.166, 10.092, 16.504], [-10.088, 8.584, 15.801], [-6.346, 6.224, 17.703], [-10.151, 14.411, 15.934], [-1.97, 14.468, 15.832], [-0.342, 8.607, 20.072], [-2.456, 12.311, 19.418], [-5.568, 9.302, 20.54], [-9.851, 6.225, 19.791], [-3.035, 16.685, 19.786], [-7.207, 13.782, 19.984], [-10.449, 10.644, 19.507], [-2.879, 9.488, 23.749], [-4.625, 13.605, 23.749], [-8.118, 10.312, 23.749], [-11.612, 7.018, 23.749], [-6.372, 6.195, 23.749], [-9.865, 14.428, 23.749], [-1.132, 16.898, 23.749], [-0.259, 9.077, 27.498], [-2.006, 13.194, 27.498], [-5.499, 9.9, 27.498], [-8.992, 6.607, 27.498], [-3.752, 17.31, 27.498], [-7.245, 14.017, 27.498], [-10.738, 10.724, 27.498]]}, "work_of_adhesion_is_capped": "The calculated work to part is larger than the metal's own work of cohesion, so the work of adhesion is the latter. The work to part is the interface's, and a margin of under about 0.1 J/m² doesn't settle which would break first.", "notes_on_the_results": {"warnings": ["The first layer's atoms have moved sideways against one another by 1.6 Å in rms, so that layer has turned or rearranged under the rest of the film, and the results are for that structure. In PET-MAD this placing takes 0.39 J/m² to part, against a median of 0.41 for all 16."]}, "run_times": ["search of a film's placings with PET-MAD (118 atoms): 146 s on 16 vCPUs (Intel Xeon).", "r²SCAN+rVV10 relaxation of a slab, 6 runs (28 to 118 atoms): 19 to 577 s each on 16 vCPUs (AMD EPYC, Intel Xeon).", "r²SCAN+rVV10 levels of a slab (118 atoms): 76 s on 16 vCPUs (AMD EPYC)."]}